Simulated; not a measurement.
{"formula": "LiSr2InI6", "space_group": "R3", "property": "orbital make-up of the electronic states", "method": {"name": "r²SCAN+rVV10, with Löwdin's projections of the states", "program": "our DFT code", "known_error": "In our tests on 61 crystals, our DFT code and VASP agreed within 0.05 eV on a centre and 1 point on a share nine times in ten, but another choice of orbitals often changes a share by 10 to 60% of itself, and typically moves a centre by 0.1 eV, or by 0.3 for an early metal's d and 0.7 for a metal's p."}, "notes": ["Our DFT code projects the states on free atoms' orbitals, made orthogonal by Löwdin's method, and our own script averages over energy, so counts and shares are approximate.", "A shell's centre is the mean energy of the middle 80% of its filled states, over all its element's atoms, and its marks are the means around their 10% and 90% points. Its count includes its share of the bonds, so a formally empty shell has one too.", "Energies are from the valence-band top, and states are counted down to −17 eV. A shell may have gaps between its marks, so its centre is a mean and needn't be a level. Weight in a distant band can pull a mark far out, and the centre too.", "The shares of the highest filled and the lowest empty state are means over any states that are degenerate with them. Those within 0.3 eV can differ, since a flatter band nearby can outweigh that state.", "The rest of the states lies in shells that aren't named, such as most elements' outer s, or in no orbital, as between the atoms. Most metals' empty p shells aren't projected on, so their neighbours' counts and shares take in part of that weight.", "The empty d shell of Sr is projected on for the shares, and not for the counts.", "The d shell of Sr is wide enough to take in part of the neighbours' states, so its weight in the filled states can be too high.", "These states are calculated without spin–orbit coupling, which would split I 5p and In 5p.", "The remaining notes are on the crystal's structure and ground state.", "The gap of a halide in r²SCAN+rVV10 is typically 25 to 35% too narrow, by our tests."], "values": {"filled_shells": {"In 5s": {"electrons_per_atom": 2.0, "centre_eV": -2.58, "lower_mark_eV": -4.3, "upper_mark_eV": 0.0}, "In 5p": {"electrons_per_atom": 1.0, "centre_eV": null, "lower_mark_eV": null, "upper_mark_eV": -1.6}, "I 5p": {"electrons_per_atom": 5.6, "centre_eV": -2.02, "lower_mark_eV": -3.0, "upper_mark_eV": -1.2}}, "shares_within_0.3_eV_of_the_valence_band_top_percent": {"I 5p": 56, "In 5s": 39, "Sr 4d": 3, "the rest": 3}, "shares_within_0.3_eV_of_the_conduction_band_bottom_percent": {"In 5p": 49, "Sr 4d": 25, "I 5p": 9, "the rest": 16}, "shares_of_the_highest_filled_state_percent": {"I 5p": 57, "In 5s": 39, "Sr 4d": 2, "the rest": 2}, "shares_of_the_lowest_empty_state_percent": {"In 5p": 50, "Sr 4d": 15, "I 5p": 7, "In 5s": 1, "the rest": 27}}, "structure": {"cell": {"a": 8.083, "c": 22.14}, "sites": [["Li", "3a", 0, 0, 0], ["Sr", "3a", 0, 0, 0.1877], ["Sr", "3a", 0, 0, 0.6772], ["In", "3a", 0, 0, 0.4923], ["I", "9b", 0.0241, 0.35, 0.5941], ["I", "9b", 0.0387, 0.6768, 0.7531]], "relaxed_in": "r²SCAN+rVV10", "starting_structure": "a calculated one from the Alexandria database"}, "ground_state": {"method": "r²SCAN+rVV10", "program": "our DFT code", "energy_above_hull_meV_per_atom": 54, "magnetic_order": "none"}, "notes_on_the_results": {"notes": ["Part of In 5p lies far down, among the s bands, which pull its lower mark down to −12.1 eV, and can pull its centre too, which comes out at −3.69 eV, so neither is given as a value."]}, "run_times": {"this_property": ["Our DFT code, r²SCAN+rVV10 single point with density of states, 2 runs (10 atoms, 4×4×4 k-mesh, 9×9×9 k-mesh for the density of states): 78 to 93 s each on 16 vCPUs (Intel Xeon).", "Of these, the runs added for the analysis of the shells (methods run: r²SCAN+rVV10) used 21 vCPU-minutes.", "Of these, the runs added for the analysis of the band edges (methods run: r²SCAN+rVV10) used 25 vCPU-minutes.", "A calculation may also rest on runs that weren't added for it."]}}